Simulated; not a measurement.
{"formula": "Cs2PuBr4Cl2", "space_group": "C2/m", "property": "band gap", "method": {"name": "HSE06, without phonons or spin–orbit coupling", "program": "dft", "known_error": "We have no test on such magnets, and in our tests on four magnetic dioxides of actinides HSE06 missed the measured gap by 0.3 eV on average."}, "notes": ["Whether the gap is direct is judged in the zone of the magnetic cell, which is twice as large as the crystal's primitive cell and folds its bands.", "Spin–orbit coupling, which is left out, splits a partly filled f shell, and may change this gap markedly.", "The remaining notes are on the crystal's structure and ground state.", "A partly filled 5f shell has several states in r²SCAN, and a calculation can end in one that is up to 0.1 eV per atom above the lowest, with another gap and another ranking of the magnetic orders.", "r²SCAN puts the filled 5f levels of plutonium too high and the empty ones too low, so the real gap may be much wider than r²SCAN's, as it was by 1.5 to 2 eV in our tests of three dioxides.", "r²SCAN+rVV10 can choose the wrong magnetic order, or give one to a crystal that really has none."], "caution": "The crystal's structure or ground state is in some doubt; see the notes after the results.", "values": {"band_gap_eV": 2.3, "gap_type": "direct", "least_direct_gap_eV": 2.3, "band_gap_with_spin_orbit_eV": null}, "structure": {"cell": {"a": 13.209, "b": 7.654, "c": 6.183, "beta": 91.64}, "sites": [["Cs", "4i", 0.3301, 0, 0.7409], ["Pu", "2a", 0, 0, 0], ["Br", "8j", 0.0888, 0.2549, 0.7548], ["Cl", "4i", 0.1653, 0, 0.2357]], "relaxed_in": "r²SCAN+rVV10", "starting_structure": "a calculated one from the Alexandria database"}, "ground_state": {"method": "r²SCAN+rVV10", "program": "dft", "energy_above_hull_meV_per_atom": 6, "band_gap_eV": 1.09, "band_gap_with_spin_orbit_eV": 1.23, "magnetic_order": "antiferromagnetic", "kind_of_order_is_decided_in_this_method": false}, "notes_on_the_results": {"notes": ["HSE06 with spin–orbit coupling isn't set up here for magnets. The change that the coupling makes in r²SCAN+rVV10 would leave a gap of 2.44 eV, but what it does to this partly filled shell there needn't hold in HSE06.", "The remaining notes are on the crystal's structure and ground state.", "The ground state's moments on plutonium are the spins alone, without the orbital moments that spin–orbit coupling brings. The real moments on plutonium, and their order, may be quite different, or they may vanish.", "The magnetic order is undecided, since the lowest states are too close to rank with confidence.", "The gap depends on the order: in r²SCAN+rVV10 and on the same k-points, another state, with a net moment of 4.0 μB per formula unit, has a gap that is 0.07 eV narrower."]}, "run_times": {"this_property": ["HSE06 single point with band energies, 2 runs (18 atoms, 16 k-points, bands at 5 k-points, spin-polarised): 11 to 53 min each on 32 vCPUs (Intel Xeon).", "PBEsol+U single point, 2 runs (18 atoms, 4 k-points, spin-polarised): 12 to 29 s each on 4 vCPUs (AMD EPYC).", "PBEsol+U search for the lowest filling of the orbitals (18 atoms, 4 k-points, spin-polarised, light settings): 39 s on 4 vCPUs (AMD EPYC).", "Together these used 34 vCPU-hours."]}}